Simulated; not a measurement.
{"material": "amorphous Sn₆₀Al₄₀ oxide", "nominal_atomic_percent": {"Al": 14.29, "O": 64.29, "Sn": 21.43}, "how_its_cells_were_made": "The learned potential PET-MAD-S 1.6 cooled 6 melts of about 98 atoms (starting temperature 3200 to 3700 K) at 70 to 81 K/ps, with its pressure corrected to DFT's, to 45% of their starting temperature, and then to 300 K in a few ps. VASP, in r²SCAN+rVV10 without spin, then relaxed each glass's atoms and volume at 0 K. Springs kept the hot anions from pairing. So fast a quench leaves more disorder than a real glass has, and the composition may really crystallise or unmix.", "cell": "Number 3 of 6. One cell's values scatter about the glass's.", "atoms_in_the_cell": {"Al": 14, "O": 63, "Sn": 21}, "structure": {"method": "A learned potential's quench, last relaxed in r²SCAN+rVV10 by our DFT code.", "cubic_cell_side_angstrom": 10.544, "positions_angstrom": {"Al": [[10.01, 6.58, 4.44], [7.47, 5.08, 5.7], [9.95, 5.94, 7.62], [3.98, 9.03, 7.98], [6.69, 9.01, 5.87], [9.56, 2.75, 7.14], [3.24, 6.35, 8.3], [1.35, 7.98, 6.18], [4.15, 7.09, 1.76], [8.91, 10.36, 0.1], [5.97, 9.68, 10.53], [1.27, 9.64, 3.65], [2.87, 1.48, 2.98], [9.34, 8.77, 7.97]], "O": [[6.84, 0.21, 6.38], [7.08, 1.82, 3.6], [1.09, 3.46, 5.35], [10.47, 8.16, 3.77], [7.7, 8.53, 7.35], [2.81, 5.43, 2.08], [5.49, 9.72, 8.72], [8.27, 3.51, 0.35], [2.45, 2.79, 9.42], [7.34, 6.16, 9.82], [5.72, 2.59, 5.72], [6.17, 4.94, 7.08], [3.08, 2.19, 1.3], [4.84, 8.52, 0.81], [3.3, 4.76, 7.53], [9.27, 2.86, 2.95], [8.31, 5.93, 7.09], [2.37, 10.29, 2.36], [0.51, 1.78, 7.78], [0.33, 9.12, 7.05], [4.73, 9.36, 6.02], [2.67, 8.94, 9.25], [8.53, 3.65, 5.77], [7.98, 2.17, 7.72], [5.1, 4.09, 9.71], [5.89, 2.89, 1.55], [0.21, 5.3, 3.42], [10.48, 4.25, 7.78], [7.77, 7.74, 2.07], [0.21, 6.62, 6.11], [1.6, 0.37, 10.32], [7.22, 0.78, 10.21], [9.67, 10.17, 8.98], [3.34, 2.42, 6.57], [2.87, 7.61, 7.04], [2.25, 8.64, 4.79], [10.31, 0.08, 3.43], [7.84, 10.52, 1.77], [5.98, 7.27, 5.9], [1.29, 2.48, 2.73], [4.63, 0.38, 0.31], [7.59, 8.95, 10.1], [7.59, 9.09, 4.41], [6.18, 4.8, 4.3], [7.76, 5.16, 2.07], [2.91, 5.92, 5.0], [5.43, 5.9, 1.55], [8.3, 6.24, 4.52], [2.49, 7.73, 1.29], [9.55, 1.39, 5.77], [9.8, 9.02, 0.99], [5.14, 1.87, 8.46], [4.78, 7.21, 8.51], [2.88, 10.42, 7.34], [1.91, 0.74, 4.59], [1.9, 6.07, 9.33], [9.75, 7.26, 8.84], [10.11, 6.29, 0.99], [0.63, 4.09, 0.64], [4.44, 0.98, 3.83], [3.5, 3.2, 3.73], [4.88, 7.51, 3.38], [9.78, 1.37, 0.63]], "Sn": [[3.04, 9.6, 0.58], [6.7, 6.48, 3.19], [4.9, 3.52, 7.35], [5.43, 2.97, 3.66], [7.61, 1.85, 5.52], [3.65, 0.64, 5.65], [8.69, 7.45, 0.23], [4.32, 2.32, 10.34], [6.77, 0.71, 8.31], [1.14, 2.17, 0.56], [8.87, 9.25, 2.94], [4.04, 7.52, 5.19], [9.59, 4.48, 1.85], [0.13, 1.93, 4.24], [1.15, 10.47, 8.42], [2.09, 4.58, 3.83], [7.91, 1.94, 1.63], [1.8, 3.34, 7.51], [6.67, 6.77, 7.94], [6.55, 4.66, 0.45], [1.53, 6.02, 0.67]]}}, "density": {"method": "The volume that VASP's r²SCAN+rVV10 gave after the learned potential's quench.", "known_error": "It was 4% from the measured density (root mean square) in 45 oxide glasses and dense films.", "g_per_cm3": 5.49}, "thermal_conductivity": {"method": "Calculated by the harmonic theory of Allen and Feldman, in r²SCAN+rVV10 without spin, by our plane-wave PAW DFT code. That relaxed the cell's atoms again at its volume, to 0.003 eV/Å, and found its force constants by perturbation theory, at 500 eV and Γ. They were interpolated to 4×4×4 wavevectors, with the long-ranged forces of the Born charges. A mode's diffusivity sums its couplings to the others by the heat flux, and we gave that sum's delta function a Gaussian's standard deviation of 1.3 meV, which is four spacings of the lower half of the modes. The modes have Bose–Einstein statistics, and the structure is frozen at every temperature. Anharmonicity, the long free paths of sound waves, any electrons' heat and a film's interfaces are left out.", "known_error": "It usually reads low, and it failed its check on films. For about 55 bulk oxide glasses at room temperature, it gave a median 0.8 of the measured value, and 0.65 to 1.1 for eight in ten. About a quarter of those were measured as diffusivities, which we multiplied by our own heat capacities. For 19 oxide and nitride films the median was 0.8 too, but that range was 0.5 to 1.6, and it predicted the changes between one laboratory's films no better than assuming none. In–Zn and In–Ga–Zn oxides read 0.45 to 0.75, and no oxide of Hf or Zr could be checked. Other temperatures are nearly unchecked, and the cold values can be much lower still, as Si₃N₄'s was at 100 K.", "at_300_k_w_per_m_k": 0.88, "along_x_y_and_z_at_300_k_w_per_m_k": [0.94, 0.888, 0.814], "by_temperature_w_per_m_k": {"100 K": 0.415, "150 K": 0.588, "200 K": 0.718, "250 K": 0.812, "300 K": 0.88, "400 K": 0.967, "500 K": 1.02, "600 K": 1.05}}, "dielectric_response": {"method": "Perturbation theory in r²SCAN+rVV10 by our DFT code, on a shifted 2×2×2 mesh, with the ions' part from the harmonic modes at Γ. One soft mode can dominate that part in a cell.", "known_error": "These weren't themselves checked against measurements. In 356 oxide cells both constants were a median 2% above those of a method in VASP, whose static constant erred by about 25% against measured oxides. That one was 1.6 to 1.8 times too high for five of nine films with much La or Zr, and only 0.4 to 0.6 of the four highest measured constants, those of Nb₂O₅, SrTa₂O₆, LaLuO₃ and a bismuth borate.", "electronic_dielectric_constant": 3.72, "static_dielectric_constant": 12.8, "mean_born_charges_e": {"Al": 2.95, "O": -2.01, "Sn": 4.05}}, "run_times": ["r²SCAN+rVV10 relaxation, perturbation theory with a field and Allen–Feldman sums in our DFT code (98 atoms): 359 s on 16 vCPUs (AMD EPYC)."]}